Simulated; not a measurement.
{"material": "amorphous Si₆₅Al₃₅ oxynitride with 22% N", "nominal_atomic_percent": {"Al": 13.24, "N": 13.68, "O": 48.5, "Si": 24.58}, "how_its_cells_were_made": "The learned potential PET-MAD-S 1.6 cooled 6 melts of about 100 atoms (starting temperature 3800 to 4100 K) at 85 to 90 K/ps, with its pressure corrected to DFT's, to 45% of their starting temperature, and then to 300 K in a few ps. VASP, in r²SCAN+rVV10 without spin, then relaxed each glass's atoms and volume at 0 K. Springs kept the hot anions from pairing. So fast a quench leaves more disorder than a real glass has, and the composition may really crystallise or unmix.", "cell": "Number 4 of 6. One cell's values scatter about the glass's.", "atoms_in_the_cell": {"Al": 14, "N": 14, "O": 50, "Si": 25}, "structure": {"method": "A learned potential's quench, last relaxed in r²SCAN+rVV10 by our DFT code.", "cubic_cell_side_angstrom": 10.893, "positions_angstrom": {"Al": [[2.97, 2.1, 7.6], [3.23, 1.9, 3.29], [9.78, 3.75, 5.47], [3.02, 4.57, 1.48], [0.01, 8.68, 0.74], [0.55, 7.56, 8.41], [0.22, 1.92, 7.33], [9.5, 6.23, 4.78], [3.42, 7.34, 1.87], [3.58, 9.91, 7.59], [4.63, 10.02, 1.3], [4.45, 3.53, 9.81], [7.77, 0.79, 1.16], [0.96, 10.33, 2.99]], "N": [[4.35, 7.54, 3.47], [2.46, 0.39, 3.89], [5.95, 9.56, 2.39], [6.55, 6.39, 3.25], [2.38, 9.6, 6.22], [10.3, 6.14, 3.16], [6.87, 9.06, 4.59], [0.5, 10.33, 1.12], [2.85, 10.28, 9.29], [1.22, 7.28, 4.86], [8.19, 4.8, 4.82], [3.29, 8.89, 0.9], [6.38, 3.44, 3.14], [5.19, 5.21, 5.35]], "O": [[2.5, 1.15, 0.52], [1.58, 6.55, 7.43], [3.99, 6.19, 0.55], [10.15, 6.07, 0.43], [4.89, 0.24, 0.03], [4.1, 4.92, 2.88], [10.67, 0.35, 7.79], [3.35, 7.66, 9.35], [0.76, 8.35, 2.39], [4.68, 1.61, 2.37], [8.03, 0.31, 2.79], [10.67, 5.31, 5.84], [10.03, 6.69, 8.74], [0.26, 9.82, 4.55], [6.07, 3.84, 9.36], [2.2, 3.26, 2.7], [9.77, 2.81, 6.85], [7.18, 7.88, 7.17], [3.8, 1.96, 9.25], [2.42, 4.86, 5.43], [8.2, 10.84, 10.68], [6.85, 2.17, 0.84], [9.02, 7.69, 5.4], [8.34, 4.79, 1.93], [2.01, 3.98, 0.03], [3.68, 4.97, 9.19], [8.61, 10.0, 6.5], [3.78, 0.64, 6.76], [7.19, 5.12, 7.34], [6.1, 0.82, 4.44], [1.05, 8.26, 10.08], [3.88, 3.47, 7.1], [9.2, 8.49, 0.46], [0.06, 8.73, 7.05], [10.76, 3.92, 1.69], [0.45, 1.49, 2.31], [2.02, 6.2, 2.23], [10.52, 4.24, 9.56], [6.54, 2.98, 5.82], [7.0, 8.69, 9.75], [10.76, 3.14, 4.22], [4.18, 2.77, 4.66], [1.67, 1.6, 6.29], [0.18, 1.97, 10.6], [8.09, 5.42, 9.82], [5.73, 6.57, 9.08], [9.4, 9.31, 8.93], [1.41, 2.72, 8.49], [4.55, 3.56, 0.73], [5.04, 9.05, 7.91]], "Si": [[4.93, 5.95, 3.76], [0.87, 0.97, 0.76], [4.1, 6.33, 9.82], [0.88, 6.95, 3.19], [0.89, 3.32, 9.98], [0.57, 3.02, 2.82], [5.63, 2.76, 1.69], [6.81, 5.14, 8.9], [7.38, 4.87, 3.21], [6.8, 10.49, 3.59], [2.52, 0.29, 5.59], [6.23, 8.17, 8.43], [3.87, 4.15, 5.68], [9.7, 5.6, 9.82], [5.87, 2.41, 4.45], [8.44, 9.33, 10.23], [7.88, 8.66, 5.9], [9.88, 5.27, 1.8], [9.85, 9.94, 7.54], [1.01, 8.85, 5.59], [5.99, 8.11, 3.38], [1.32, 5.95, 5.97], [2.64, 8.87, 10.23], [6.76, 4.6, 5.89], [3.5, 0.65, 10.22]]}}, "density": {"method": "The volume that VASP's r²SCAN+rVV10 gave after the learned potential's quench.", "known_error": "It was 4% from the measured density (root mean square) in 45 oxide glasses and dense films.", "g_per_cm3": 2.67}, "thermal_conductivity": {"method": "Calculated by the harmonic theory of Allen and Feldman, in r²SCAN+rVV10 without spin, by our plane-wave PAW DFT code. That relaxed the cell's atoms again at its volume, to 0.003 eV/Å, and found its force constants by perturbation theory, at 500 eV and Γ. They were interpolated to 4×4×4 wavevectors, with the long-ranged forces of the Born charges. A mode's diffusivity sums its couplings to the others by the heat flux, and we gave that sum's delta function a Gaussian's standard deviation of 1.5 meV, which is four spacings of the lower half of the modes. The modes have Bose–Einstein statistics, and the structure is frozen at every temperature. Anharmonicity, the long free paths of sound waves, any electrons' heat and a film's interfaces are left out.", "known_error": "It usually reads low, and it failed its check on films. For about 55 bulk oxide glasses at room temperature, it gave a median 0.8 of the measured value, and 0.65 to 1.1 for eight in ten. About a quarter of those were measured as diffusivities, which we multiplied by our own heat capacities. For 19 oxide and nitride films the median was 0.8 too, but that range was 0.5 to 1.6, and it predicted the changes between one laboratory's films no better than assuming none. In–Zn and In–Ga–Zn oxides read 0.45 to 0.75, and no oxide of Hf or Zr could be checked. Other temperatures are nearly unchecked, and the cold values can be much lower still, as Si₃N₄'s was at 100 K.", "at_300_k_w_per_m_k": 1.03, "along_x_y_and_z_at_300_k_w_per_m_k": [0.934, 1.07, 1.09], "by_temperature_w_per_m_k": {"100 K": 0.447, "150 K": 0.666, "200 K": 0.826, "250 K": 0.943, "300 K": 1.03, "400 K": 1.15, "500 K": 1.22, "600 K": 1.27}}, "dielectric_response": {"method": "Perturbation theory in r²SCAN+rVV10 by our DFT code, on a shifted 2×2×2 mesh, with the ions' part from the harmonic modes at Γ. One soft mode can dominate that part in a cell.", "known_error": "These weren't themselves checked against measurements. In 356 oxide cells both constants were a median 2% above those of a method in VASP, whose static constant erred by about 25% against measured oxides. That one was 1.6 to 1.8 times too high for five of nine films with much La or Zr, and only 0.4 to 0.6 of the four highest measured constants, those of Nb₂O₅, SrTa₂O₆, LaLuO₃ and a bismuth borate.", "electronic_dielectric_constant": 2.73, "static_dielectric_constant": 6.67, "mean_born_charges_e": {"Al": 2.74, "N": -2.07, "O": -1.76, "Si": 3.14}}, "run_times": ["r²SCAN+rVV10 relaxation, perturbation theory with a field and Allen–Feldman sums in our DFT code (103 atoms): 356 s on 16 vCPUs (AMD EPYC)."]}